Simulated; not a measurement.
{"formula": "Na4MoO5", "space_group": "I4", "property": "spin–orbit splittings at the band edges", "method": {"name": "r²SCAN with spin–orbit coupling", "program": "dft", "known_error": "In our tests on 11 semiconductors with no atom heavier than tellurium, r²SCAN's split-off energies were typically 5% under the measured ones (in Carrier and Wei, arXiv:cond-mat/0403409), while its gaps are usually too narrow, and its spin splittings have had only one test against measurement (Sakano et al., arXiv:1205.3005)."}, "notes": ["The bands, and so the gap, were made self-consistent with spin–orbit coupling, with no atom moved.", "Coordinates of k are in the reciprocal axes of the conventional cell.", "The remaining notes are on the crystal's structure and ground state.", "In a wide-gap oxide of Ti, V, Nb, Ta, Mo or W, the gap in r²SCAN is typically 0 to 15% below the measured edge of absorption, by our tests."], "caution": "The crystal's structure or ground state is in some doubt; see the notes after the results.", "structure": {"cell": {"a": 7.124, "c": 4.882}, "sites": [["Na", "8c", 0.094, 0.304, 0], ["Mo", "2a", 0, 0, 0.4471], ["O", "2a", 0, 0, 0.0795], ["O", "8c", 0.0797, 0.2473, 0.5242]], "relaxed_in": "r²SCAN", "starting_structure": "a calculated one from the Alexandria database"}, "values": {"r²SCAN_gap_without_the_coupling_eV": 3.3, "r²SCAN_gap_with_the_coupling_eV": 3.27, "valence_top_at": "zone-boundary point k = (1, 0, 0)", "conduction_bottom_at": "near k = (0.08, 0.75, 0)", "valence_spin_splitting_meV": 0, "valence_spin_splitting_coefficient_α_eV_Å": "under 0.05", "conduction_spin_splitting_meV": 47}, "ground_state": {"method": "r²SCAN", "program": "dft", "energy_above_hull_meV_per_atom": 6, "magnetic_order": "none"}, "notes_on_the_results": {"notes": ["Without the coupling, neither edge is a threefold level that lies clear of the other bands, so no split-off energy is given.", "Spins at the valence edge: the band's two branches lie within 1 meV of each other. Near the zone-boundary point k = (1, 0, 0) they have no splitting that is linear in k, or one with a coefficient under 0.05 eV Å.", "Spins at the conduction edge: the band's two branches lie 47 meV apart. The edge is a valley away from the k-points at which time reversal makes them meet, so it has no linear coefficient. Of such points the band comes nearest to the edge at the zone-boundary point k = (1, 0, 0), 28 meV higher, near which its branches part by 2αk, with α of 0.15 eV Å across [0 0 1] and next to nothing along it.", "The remaining notes are on the crystal's structure and ground state.", "The crystal lies 6 meV per atom above another structure of this formula, in space group P-1."]}, "run_times": {"this_property": ["r²SCAN+SOC single point with band energies (10 atoms, 96 k-points, with a search for the band edges over many further k-points): 22 s on 16 vCPUs (Intel Xeon)."]}}